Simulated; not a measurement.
{"series": "Responses to fields and strains: ZrO2 with 2 Y on cation sites, 2 X on cation sites and 2 anion vacancies, in a cell of 32 formula units, stress-free", "what_changes": "the element X", "about": "These values are gathered from the members' own records, and the series may have further members that aren't given here. A pair of members is compared in the methods that have both. The methods disagree on it if two put it in opposite orders, each by more than any stated margin, and it's otherwise too close to tell if one is within that margin. Signs are counted likewise. A percentage is null where the mean size is within the margin. Agreement between methods doesn't show that they're right.", "quantities": [{"quantity": "the polar phase's mean static permittivity", "methods_and_checks": ["DFT, for one domain at 0 K, from structures that the learned potential PET-MAD proposed. Each functional has its own relaxations. Against measurements, the static permittivity of stress-free cells in r²SCAN+rVV10 had errors of −31 to +145% (8 values) in HfO2 and its alloys and −11 to +27% (6 values) in ZrO2 and its alloys."], "members": [{"member": "Gd", "note": "Its own record lists a doubt. Of two searches for the stress-free polar phase, before any neutral vacancy was added, the less distorted cell was kept, which lay 16% of the way to another phase or variant. The other, at 28%, was 18 meV per formula unit lower in r²SCAN+rVV10.", "r²SCAN+rVV10": 26.3, "r²SCAN": 26.5, "PBEsol": 27.3, "LDA": 30.7, "HSE06": 25.4}, {"member": "Ga", "note": "In r²SCAN and HSE06 the polar cell lies 25 to 26% of the way from the pure phase to the tetragonal phase, so its piezoelectric constants can be far from an undistorted one's. The polar phase's ions don't respond linearly to fields of ±1 MV/cm in r²SCAN+rVV10, so its linear values may hold only for much smaller ones.", "r²SCAN+rVV10": 36.0, "r²SCAN": 33.2, "PBEsol": 32.8, "HSE06": 29.6}, {"member": "Sc", "note": "Its own record lists a doubt. Of two searches for the stress-free polar phase, before any neutral vacancy was added, the less distorted cell was kept, which lay 16% of the way to another phase or variant. The other, at 41%, was 4 meV per formula unit lower in r²SCAN+rVV10.", "r²SCAN+rVV10": 26.6, "r²SCAN": 27.0, "PBEsol": 27.8, "LDA": 30.2, "HSE06": 25.8}], "agreement": {"margin": 0.3, "all methods": {"on_each_member's_sign": {"agree": 3, "disagree": 0}, "on_each_pair's_order": {"agree": 2}}, "r²SCAN against r²SCAN+rVV10": {"on_each_member's_sign": {"agree": 3, "disagree": 0}, "on_each_pair's_order": {"agree": 2, "disagree": 0}, "mean_difference": -0.733, "mean_absolute_difference_as_percent_of_the_mean_size": 3.8, "mean_absolute_difference_in_changes_between_members_as_percent_of_their_mean_size": 33.0}, "PBEsol against r²SCAN+rVV10": {"on_each_member's_sign": {"agree": 3, "disagree": 0}, "on_each_pair's_order": {"agree": 2, "disagree": 0}, "mean_difference": -0.333, "mean_absolute_difference_as_percent_of_the_mean_size": 6.1, "mean_absolute_difference_in_changes_between_members_as_percent_of_their_mean_size": 45.4}, "HSE06 against r²SCAN+rVV10": {"on_each_member's_sign": {"agree": 3, "disagree": 0}, "on_each_pair's_order": {"agree": 2, "disagree": 0}, "mean_difference": -2.7, "mean_absolute_difference_as_percent_of_the_mean_size": 9.1, "mean_absolute_difference_in_changes_between_members_as_percent_of_their_mean_size": 57.7}, "LDA against r²SCAN+rVV10": {"on_each_member's_sign": {"agree": 2, "disagree": 0}, "on_each_pair's_order": {"agree": 0, "disagree": 0}, "mean_difference": 4.0, "mean_absolute_difference_as_percent_of_the_mean_size": 15.1, "mean_absolute_difference_in_changes_between_members_as_percent_of_their_mean_size": 266.7}}}, {"quantity": "the polar phase's e33, in C/m²", "methods_and_checks": ["DFT, for one domain at 0 K, from structures that the learned potential PET-MAD proposed. Each functional has its own relaxations. Signs are for an axis along the polarisation, as counted from the fluorite structure. This quantity wasn't checked against measurements in HfO2 or ZrO2."], "members": [{"member": "Gd", "note": "Its own record lists a doubt. Of two searches for the stress-free polar phase, before any neutral vacancy was added, the less distorted cell was kept, which lay 16% of the way to another phase or variant. The other, at 28%, was 18 meV per formula unit lower in r²SCAN+rVV10.", "r²SCAN": -0.83, "PBEsol": -0.95, "LDA": -0.7, "HSE06": -0.72}, {"member": "Ga", "note": "In r²SCAN and HSE06 the polar cell lies 25 to 26% of the way from the pure phase to the tetragonal phase, so its piezoelectric constants can be far from an undistorted one's. The polar phase's ions don't respond linearly to fields of ±1 MV/cm in r²SCAN+rVV10, so its linear values may hold only for much smaller ones.", "r²SCAN": -1.71, "PBEsol": -1.61, "HSE06": -1.28}, {"member": "Sc", "note": "Its own record lists a doubt. Of two searches for the stress-free polar phase, before any neutral vacancy was added, the less distorted cell was kept, which lay 16% of the way to another phase or variant. The other, at 41%, was 4 meV per formula unit lower in r²SCAN+rVV10.", "r²SCAN": -0.87, "PBEsol": -0.97, "LDA": -0.95, "HSE06": -0.77}]}, {"quantity": "the polar phase's d33 with its plane clamped, in pm/V", "methods_and_checks": ["DFT, for one domain at 0 K, from structures that the learned potential PET-MAD proposed. Each functional has its own relaxations. Signs are for an axis along the polarisation, as counted from the fluorite structure. This quantity wasn't checked against measurements in HfO2 or ZrO2."], "members": [{"member": "Gd", "note": "Its own record lists a doubt. Of two searches for the stress-free polar phase, before any neutral vacancy was added, the less distorted cell was kept, which lay 16% of the way to another phase or variant. The other, at 28%, was 18 meV per formula unit lower in r²SCAN+rVV10.", "r²SCAN": -2.19, "PBEsol": -2.59, "LDA": -1.74, "HSE06": -1.86}, {"member": "Ga", "note": "In r²SCAN and HSE06 the polar cell lies 25 to 26% of the way from the pure phase to the tetragonal phase, so its piezoelectric constants can be far from an undistorted one's. The polar phase's ions don't respond linearly to fields of ±1 MV/cm in r²SCAN+rVV10, so its linear values may hold only for much smaller ones.", "r²SCAN": -5.01, "PBEsol": -4.73, "HSE06": -3.59}, {"member": "Sc", "note": "Its own record lists a doubt. Of two searches for the stress-free polar phase, before any neutral vacancy was added, the less distorted cell was kept, which lay 16% of the way to another phase or variant. The other, at 41%, was 4 meV per formula unit lower in r²SCAN+rVV10.", "r²SCAN": -2.3, "LDA": -2.39, "HSE06": -1.96}]}, {"quantity": "the tetragonal phase's mean static permittivity", "methods_and_checks": ["DFT, for one domain at 0 K, from structures that the learned potential PET-MAD proposed. Each functional has its own relaxations. Against measurements, the static permittivity of stress-free cells in r²SCAN+rVV10 had errors of −31 to +145% (8 values) in HfO2 and its alloys and −11 to +27% (6 values) in ZrO2 and its alloys."], "members": [{"member": "Gd", "note": "In r²SCAN and HSE06 the tetragonal cell has distorted with the cell's own period, and only 67% of the Hf and Zr that could have eight bonds keep them. That can halve its permittivity. The other methods are in a less distorted form.", "r²SCAN+rVV10": 34.5, "r²SCAN": 35.2, "PBEsol": 36.3, "LDA": 33.2, "HSE06": 32.8}, {"member": "Ga", "r²SCAN+rVV10": 30.6, "r²SCAN": 32.0, "PBEsol": 32.9, "LDA": 30.2, "HSE06": 31.2}, {"member": "Sc", "note": "In HSE06 the tetragonal cell has distorted with the cell's own period, and only 57% of the Hf and Zr that could have eight bonds keep them. That can halve its permittivity. The other methods are in a less distorted form.", "r²SCAN+rVV10": 33.9, "r²SCAN": 41.0, "PBEsol": 36.6, "LDA": 33.3, "HSE06": 30.2}], "agreement": {"margin": 0.3, "all methods": {"on_each_member's_sign": {"agree": 3, "disagree": 0}, "on_each_pair's_order": {"disagree": 2}}, "r²SCAN against r²SCAN+rVV10": {"on_each_member's_sign": {"agree": 3, "disagree": 0}, "on_each_pair's_order": {"agree": 2}, "mean_difference": 3.07, "mean_absolute_difference_as_percent_of_the_mean_size": 9.3, "mean_absolute_difference_in_changes_between_members_as_percent_of_their_mean_size": 164.1}, "PBEsol against r²SCAN+rVV10": {"on_each_member's_sign": {"agree": 3, "disagree": 0}, "on_each_pair's_order": {"agree": 2, "disagree": 0}, "mean_difference": 2.27, "mean_absolute_difference_as_percent_of_the_mean_size": 6.9, "mean_absolute_difference_in_changes_between_members_as_percent_of_their_mean_size": 23.1}, "LDA against r²SCAN+rVV10": {"on_each_member's_sign": {"agree": 3, "disagree": 0}, "on_each_pair's_order": {"agree": 2, "disagree": 0}, "mean_difference": -0.767, "mean_absolute_difference_as_percent_of_the_mean_size": 2.3, "mean_absolute_difference_in_changes_between_members_as_percent_of_their_mean_size": 23.1}, "HSE06 against r²SCAN+rVV10": {"on_each_member's_sign": {"agree": 3, "disagree": 0}, "on_each_pair's_order": {"agree": 2}, "mean_difference": -1.6, "mean_absolute_difference_as_percent_of_the_mean_size": 6.1, "mean_absolute_difference_in_changes_between_members_as_percent_of_their_mean_size": 110.3}}}, {"quantity": "the monoclinic phase's mean static permittivity", "methods_and_checks": ["DFT, for one domain at 0 K, from structures that the learned potential PET-MAD proposed. Each functional has its own relaxations. Against measurements, the static permittivity of stress-free cells in r²SCAN+rVV10 had errors of −31 to +145% (8 values) in HfO2 and its alloys and −11 to +27% (6 values) in ZrO2 and its alloys."], "members": [{"member": "Gd", "r²SCAN+rVV10": 19.4, "r²SCAN": 19.9, "PBEsol": 20.4, "LDA": 19.1, "HSE06": 19.2}, {"member": "Ga", "r²SCAN+rVV10": 19.3, "r²SCAN": 19.5, "PBEsol": 19.9, "LDA": 19.1, "HSE06": 18.7}, {"member": "Sc", "r²SCAN+rVV10": 19.1, "r²SCAN": 19.5, "PBEsol": 19.9, "LDA": 18.7, "HSE06": 18.7}], "agreement": {"margin": 0.2, "all methods": {"on_each_member's_sign": {"agree": 3, "disagree": 0}, "on_each_pair's_order": {"disagree": 0, "too_close_to_tell": 2}}, "r²SCAN against r²SCAN+rVV10": {"on_each_member's_sign": {"agree": 3, "disagree": 0}, "on_each_pair's_order": {"disagree": 0, "too_close_to_tell": 2}, "mean_difference": 0.367, "mean_absolute_difference_as_percent_of_the_mean_size": 1.9, "mean_absolute_difference_in_changes_between_members_as_percent_of_their_mean_size": null}, "PBEsol against r²SCAN+rVV10": {"on_each_member's_sign": {"agree": 3, "disagree": 0}, "on_each_pair's_order": {"disagree": 0, "too_close_to_tell": 2}, "mean_difference": 0.8, "mean_absolute_difference_as_percent_of_the_mean_size": 4.2, "mean_absolute_difference_in_changes_between_members_as_percent_of_their_mean_size": null}, "LDA against r²SCAN+rVV10": {"on_each_member's_sign": {"agree": 3, "disagree": 0}, "on_each_pair's_order": {"disagree": 0, "too_close_to_tell": 2}, "mean_difference": -0.3, "mean_absolute_difference_as_percent_of_the_mean_size": 1.6, "mean_absolute_difference_in_changes_between_members_as_percent_of_their_mean_size": null}, "HSE06 against r²SCAN+rVV10": {"on_each_member's_sign": {"agree": 3, "disagree": 0}, "on_each_pair's_order": {"disagree": 0, "too_close_to_tell": 2}, "mean_difference": -0.4, "mean_absolute_difference_as_percent_of_the_mean_size": 2.1, "mean_absolute_difference_in_changes_between_members_as_percent_of_their_mean_size": null}}}]}